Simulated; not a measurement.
{"material": "Ni(111) on ThO₂(110) (fluorite structure)", "family": "metal films on oxides and halides", "design": {"metal": "Ni(111)", "substrate": "ThO2(110)"}, "interface": "Ni(111) on ThO₂(110) (fluorite structure)", "metal_structure": "fcc", "model": "A clean film on a clean face, at 0 K. It is strained to a common cell with at least six of its atoms to a layer, and never to a smaller one or a multiple of that, even where the two lattices match, so it usually meets the face at many different sites. The work of adhesion is the work to part them, or twice the metal's surface energy if that is less. The contact angle follows from it by the Young–Dupré equation.", "method": "r²SCAN+rVV10 with PAW at 450 eV, in the DFT code. The learned potential PET-MAD searched for the face's reconstruction and the film's placing, and DFT relaxed the lowest that it found, with the ceramic's lower half held and the film's outer layers rigid. There is no dipole correction. Each material's crystal and surface energy, and an insulator's band edges, were calculated once beforehand, and aren't among this design's timed runs.", "check_against_measurements": {"summary": "The work of adhesion was compared with published wetting, mostly read at second hand (Harding 1970, Ogino 1973, Li 1992, Gladkikh 2015, and others). Nearly all is of liquid drops, whose works were divided by 0.78, the median ratio of the liquids' measured tensions to the calculated surface energies. On 46 pairs, changes were 0.73 J/m² off, against 0.84 for predicting none, but changes of substrate alone were no better than predicting none, and Fe, Co and Ni on silica came out about 1 J/m² too low. So the least change is supported only for a change of metal. A single contact angle, fitted to all pairs, does better, at 0.60. Pairs that reacted in the laboratory were left out, though some are allowed here, such as Ti on MgO. The angle was not scored, and the height and the barrier are unchecked. Three pairs that were found later, on Y₂O₃ and BaTiO₃, were missed by 0.4 to 0.6 J/m², and leave those figures nearly as they are. Only 16 of the listed crystals were compared, so the rest are unchecked, as are films of Sb, Bi and compounds.", "properties": {"work of adhesion": {"bar": "missed, with an error in a change of 0.73 J/m² where at most 0.45 was allowed, and 73% of signs right where 80% were needed", "least_change_taken_as_resolved": "0.8 J/m²"}}, "failed": {"a work of adhesion's change between two substrates": "an error in a change of 0.68 J/m², against a bar of 0.45 and 0.60 for predicting no change"}}, "known_limit": "The work to part is the strained film's, while the metal's surface energy is the unstrained one. The contact angle, the cap on the work of adhesion and any interface energy therefore mix the two, and may be biased where the strain changes the film's area by over 5%, as it does in this cell. The size of that bias wasn't calculated.", "warnings": ["The pair was screened for reactions by a potential with no spin, which can miss this metal's."], "work_of_adhesion_J_per_m2": 1.25, "work_to_part_J_per_m2": 1.25, "work_to_part_before_sides_relax_J_per_m2": 1.72, "work_to_part_by_PET_MAD_J_per_m2": 0.91, "given_back_as_sides_relax_J_per_m2": {"film": 0.32, "ceramic": 0.15}, "contact_angle_degrees": 120, "metal_surface_energy_J_per_m2": 2.47, "ceramic_surface_energy_mean_of_both_faces_J_per_m2": 1.63, "first_layer_above_highest_ceramic_atom_angstrom": 2.17, "first_layer_to_nearest_ceramic_atom": {"Ni–O": {"least_angstrom": 2.05, "mean_angstrom": 2.65, "film_atoms": 16, "film_atoms_near_the_least": 6, "near_means_within_angstrom": 0.35}, "Ni–Th": {"least_angstrom": 2.65, "mean_angstrom": 3.11, "film_atoms": 16, "film_atoms_near_the_least": 5, "near_means_within_angstrom": 0.35}}, "in_the_top_angstrom_of_a_cell_of_the_bare_face": "2 O and 1 Th", "area_angstrom2": 88.3, "film_principal_strains": [0.0582, 0.0021], "angle_as_laid_between_film_shortest_in_plane_bond_and_face_shortest_repeat_degrees": 15.8, "k_mesh": [4, 2, 1], "electron_barrier_with_HSE06_edges_eV": 3.08, "ceramic_HSE06_gap_on_its_mesh_eV": 6.26, "barrier_range_over_the_middle_atoms_eV": 0.31, "barrier_definition": "The bulk's HSE06 conduction edge, lined up on the electrostatic potential at the slab's middle atoms, less the slab's r²SCAN+rVV10 Fermi level. The range is the span of those atoms' line-ups. That span is between single sites of a thin, relaxed slab, and isn't the mean's error. In 173 test designs the innermost atoms alone moved the mean by at most about 0.25 eV.", "bulk_HSE06_and_r2SCAN_edges_seconds_on_16_CPUs": 8, "structure_relaxed_by_PET_MAD": {"cell_angstrom": [[3.951, 5.587, 0.0], [-11.852, 5.587, 0.0], [0.0, 0.0, 27.016]], "elements": ["O", "O", "O", "O", "Th", "Th", "Th", "Th", "O", "O", "O", "O", "O", "O", "O", "O", "Th", "Th", "Th", "Th", "O", "O", "O", "O", "O", "O", "O", "O", "Th", "Th", "Th", "Th", "O", "O", "O", "O", "O", "O", "O", "O", "Th", "Th", "Th", "Th", "O", "O", "O", "O", "O", "O", "O", "O", "Th", "Th", "Th", "Th", "O", "O", "O", "O", "Ni", "Ni", "Ni", "Ni", "Ni", "Ni", "Ni", "Ni", "Ni", "Ni", "Ni", "Ni", "Ni", "Ni", "Ni", "Ni", "Ni", "Ni", "Ni", "Ni", "Ni", "Ni", "Ni", "Ni", "Ni", "Ni", "Ni", "Ni", "Ni", "Ni", "Ni", "Ni", "Ni", "Ni", "Ni", "Ni", "Ni", "Ni", "Ni", "Ni", "Ni", "Ni", "Ni", "Ni", "Ni", "Ni", "Ni", "Ni", "Ni", "Ni", "Ni", "Ni", "Ni", "Ni", "Ni", "Ni", "Ni", "Ni", "Ni", "Ni", "Ni", "Ni", "Ni", "Ni"], "positions_angstrom": [[-5.926, 9.859, 5.5], [-5.926, 4.272, 5.5], [1.975, 4.272, 5.5], [-1.975, 4.272, 5.5], [-7.9, 5.588, 5.588], [-3.95, 5.588, 5.588], [-11.851, 5.588, 5.588], [0.001, 5.588, 5.588], [-5.926, 6.902, 5.5], [-1.975, 6.902, 5.5], [-9.876, 6.902, 5.5], [-1.975, 1.316, 5.5], [-7.901, 6.968, 7.403], [-3.95, 6.968, 7.403], [0.0, 1.381, 7.403], [0.0, 6.968, 7.403], [-5.925, 8.381, 7.338], [-5.925, 2.794, 7.338], [-9.876, 8.381, 7.338], [-1.975, 2.794, 7.338], [-7.901, 9.793, 7.403], [-7.901, 4.206, 7.403], [0.0, 4.206, 7.403], [-3.95, 4.206, 7.403], [-5.926, 9.777, 9.384], [-5.926, 4.19, 9.384], [1.975, 4.19, 9.384], [-1.975, 4.19, 9.384], [-7.901, 5.587, 9.384], [-3.95, 5.587, 9.384], [0.0, 0.0, 9.384], [0.0, 5.587, 9.384], [-5.926, 6.984, 9.384], [-1.975, 6.984, 9.384], [-9.876, 6.984, 9.384], [-1.975, 1.397, 9.384], [-7.959, 6.974, 11.354], [-3.968, 6.994, 11.301], [-0.003, 1.418, 11.373], [0.075, 7.001, 11.32], [-5.945, 8.339, 11.446], [-5.933, 2.762, 11.405], [-9.855, 8.367, 11.46], [-1.962, 2.808, 11.46], [-7.911, 9.782, 11.346], [-7.932, 4.177, 11.369], [0.026, 4.194, 11.379], [-3.932, 4.194, 11.399], [-6.04, 9.713, 13.462], [-6.005, 3.996, 13.463], [2.068, 4.136, 13.441], [-1.899, 4.207, 13.48], [-7.892, 5.513, 13.264], [-3.923, 5.58, 13.246], [-11.873, 5.588, 13.258], [0.01, 5.608, 13.241], [-5.933, 6.737, 13.113], [-1.96, 6.791, 13.037], [-9.865, 6.872, 13.414], [-2.011, 1.421, 13.414], [-2.351, 8.967, 15.296], [0.812, 11.988, 15.768], [-0.001, 9.48, 15.719], [-4.114, 10.629, 15.832], [-4.802, 8.122, 15.65], [-1.674, 11.348, 15.746], [-6.472, 9.804, 15.416], [-3.42, 13.094, 15.672], [-8.29, 11.609, 15.82], [-5.291, 14.838, 15.346], [-5.87, 12.415, 15.386], [-10.103, 13.161, 15.327], [-10.917, 10.9, 15.801], [-7.657, 14.044, 15.67], [-12.61, 12.679, 15.69], [-9.523, 15.605, 15.426], [-1.438, 9.818, 17.566], [-2.134, 7.451, 17.589], [1.059, 10.498, 17.589], [-3.131, 11.639, 17.651], [-3.856, 9.117, 17.592], [-0.649, 12.289, 17.625], [-5.688, 10.883, 17.538], [-6.307, 8.456, 17.561], [-7.3, 12.653, 17.608], [-8.08, 10.065, 17.511], [-4.909, 13.303, 17.481], [-9.114, 14.32, 17.499], [-9.797, 11.913, 17.612], [-6.588, 15.041, 17.591], [-11.497, 13.61, 17.56], [-12.372, 11.174, 17.572], [-0.377, 10.828, 19.515], [-1.118, 8.384, 19.515], [-1.858, 5.939, 19.515], [-2.105, 12.574, 19.515], [-2.846, 10.129, 19.515], [-3.587, 7.685, 19.515], [-4.574, 11.875, 19.515], [-5.315, 9.431, 19.515], [-6.303, 13.621, 19.515], [-7.044, 11.177, 19.515], [-7.784, 8.733, 19.515], [-8.031, 15.367, 19.515], [-8.772, 12.923, 19.515], [-9.513, 10.478, 19.515], [-10.5, 14.669, 19.515], [-11.241, 12.224, 19.515], [-2.517, 8.733, 21.516], [0.693, 11.875, 21.516], [-0.048, 9.431, 21.516], [-4.245, 10.479, 21.516], [-4.986, 8.034, 21.516], [-1.776, 11.177, 21.516], [-6.714, 9.78, 21.516], [-3.504, 12.923, 21.516], [-8.443, 11.526, 21.516], [-5.233, 14.669, 21.516], [-5.974, 12.224, 21.516], [-10.171, 13.272, 21.516], [-10.912, 10.828, 21.516], [-7.702, 13.97, 21.516], [-12.64, 12.574, 21.516], [-9.43, 15.716, 21.516]]}, "structure_relaxed_by_DFT": {"cell_angstrom": [[3.951, 5.587, 0.0], [-11.852, 5.587, 0.0], [0.0, 0.0, 27.016]], "elements": ["O", "O", "O", "O", "Th", "Th", "Th", "Th", "O", "O", "O", "O", "O", "O", "O", "O", "Th", "Th", "Th", "Th", "O", "O", "O", "O", "O", "O", "O", "O", "Th", "Th", "Th", "Th", "O", "O", "O", "O", "O", "O", "O", "O", "Th", "Th", "Th", "Th", "O", "O", "O", "O", "O", "O", "O", "O", "Th", "Th", "Th", "Th", "O", "O", "O", "O", "Ni", "Ni", "Ni", "Ni", "Ni", "Ni", "Ni", "Ni", "Ni", "Ni", "Ni", "Ni", "Ni", "Ni", "Ni", "Ni", "Ni", "Ni", "Ni", "Ni", "Ni", "Ni", "Ni", "Ni", "Ni", "Ni", "Ni", "Ni", "Ni", "Ni", "Ni", "Ni", "Ni", "Ni", "Ni", "Ni", "Ni", "Ni", "Ni", "Ni", "Ni", "Ni", "Ni", "Ni", "Ni", "Ni", "Ni", "Ni", "Ni", "Ni", "Ni", "Ni", "Ni", "Ni", "Ni", "Ni", "Ni", "Ni", "Ni", "Ni", "Ni", "Ni", "Ni", "Ni"], "positions_angstrom": [[-5.926, 9.859, 5.5], [-5.926, 4.272, 5.5], [1.975, 4.272, 5.5], [-1.975, 4.272, 5.5], [-7.9, 5.588, 5.588], [-3.95, 5.588, 5.588], [-11.851, 5.588, 5.588], [0.001, 5.588, 5.588], [-5.926, 6.902, 5.5], [-1.975, 6.902, 5.5], [-9.876, 6.902, 5.5], [-1.975, 1.316, 5.5], [-7.901, 6.968, 7.403], [-3.95, 6.968, 7.403], [0.0, 1.381, 7.403], [0.0, 6.968, 7.403], [-5.925, 8.381, 7.338], [-5.925, 2.794, 7.338], [-9.876, 8.381, 7.338], [-1.975, 2.794, 7.338], [-7.901, 9.793, 7.403], [-7.901, 4.206, 7.403], [0.0, 4.206, 7.403], [-3.95, 4.206, 7.403], [-5.926, 9.777, 9.384], [-5.926, 4.19, 9.384], [1.975, 4.19, 9.384], [-1.975, 4.19, 9.384], [-7.901, 5.587, 9.384], [-3.95, 5.587, 9.384], [0.0, 0.0, 9.384], [0.0, 5.587, 9.384], [-5.926, 6.984, 9.384], [-1.975, 6.984, 9.384], [-9.876, 6.984, 9.384], [-1.975, 1.397, 9.384], [-7.925, 6.97, 11.367], [-3.981, 6.986, 11.329], [0.0, 1.415, 11.356], [0.056, 7.004, 11.313], [-5.948, 8.348, 11.422], [-5.932, 2.77, 11.386], [-9.862, 8.37, 11.415], [-1.962, 2.804, 11.399], [-7.91, 9.777, 11.346], [-7.929, 4.173, 11.368], [0.021, 4.194, 11.364], [-3.936, 4.192, 11.391], [-6.032, 9.751, 13.419], [-6.002, 4.073, 13.434], [2.046, 4.176, 13.393], [-1.89, 4.241, 13.447], [-7.911, 5.523, 13.234], [-3.912, 5.586, 13.215], [-11.877, 5.599, 13.217], [0.015, 5.616, 13.196], [-5.923, 6.82, 13.27], [-1.956, 6.848, 13.095], [-9.876, 6.898, 13.375], [-2.003, 1.432, 13.349], [-2.391, 8.954, 15.33], [0.799, 11.993, 15.791], [-0.002, 9.477, 15.737], [-4.127, 10.637, 15.836], [-4.845, 8.137, 15.636], [-1.69, 11.35, 15.715], [-6.525, 9.851, 15.482], [-3.422, 13.089, 15.668], [-8.326, 11.64, 15.824], [-5.251, 14.822, 15.423], [-5.883, 12.401, 15.438], [-10.121, 13.209, 15.339], [-10.905, 10.905, 15.792], [-7.657, 14.059, 15.674], [-12.618, 12.702, 15.7], [-9.504, 15.658, 15.471], [-1.428, 9.834, 17.587], [-2.132, 7.442, 17.632], [1.056, 10.508, 17.618], [-3.126, 11.634, 17.672], [-3.853, 9.124, 17.587], [-0.651, 12.296, 17.641], [-5.652, 10.89, 17.582], [-6.323, 8.453, 17.602], [-7.286, 12.669, 17.623], [-8.063, 10.129, 17.558], [-4.864, 13.338, 17.519], [-9.097, 14.326, 17.535], [-9.808, 11.916, 17.641], [-6.59, 15.05, 17.622], [-11.506, 13.634, 17.596], [-12.352, 11.184, 17.571], [-0.367, 10.844, 19.56], [-1.108, 8.4, 19.56], [-1.848, 5.955, 19.56], [-2.095, 12.59, 19.56], [-2.836, 10.146, 19.56], [-3.577, 7.701, 19.56], [-4.564, 11.891, 19.56], [-5.305, 9.447, 19.56], [-6.293, 13.637, 19.56], [-7.034, 11.193, 19.56], [-7.774, 8.749, 19.56], [-8.021, 15.383, 19.56], [-8.762, 12.939, 19.56], [-9.503, 10.495, 19.56], [-10.49, 14.685, 19.56], [-11.231, 12.24, 19.56], [-2.507, 8.749, 21.562], [0.703, 11.891, 21.562], [-0.038, 9.447, 21.562], [-4.235, 10.495, 21.562], [-4.976, 8.05, 21.562], [-1.766, 11.193, 21.562], [-6.704, 9.796, 21.562], [-3.494, 12.939, 21.562], [-8.433, 11.542, 21.562], [-5.223, 14.685, 21.562], [-5.964, 12.241, 21.562], [-10.161, 13.288, 21.562], [-10.902, 10.844, 21.562], [-7.692, 13.986, 21.562], [-12.63, 12.59, 21.562], [-9.42, 15.732, 21.562]]}, "run_times": ["search of a film's placings with PET-MAD (124 atoms): 104 s on 16 vCPUs (Intel Xeon).", "r²SCAN+rVV10 relaxation of a slab (124 atoms): 551 s on 60 vCPUs (AMD EPYC).", "r²SCAN+rVV10 relaxation of a slab, 4 runs (60 to 64 atoms): 40 to 1,446 s each on 16 vCPUs (AMD EPYC, Intel Xeon).", "r²SCAN+rVV10 levels of a slab (124 atoms): 154 s on 60 vCPUs (Intel Xeon)."]}